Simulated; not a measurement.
{"material": "amorphous SiO₂/largely crystalline HfO₂ with an oxide layer of 75% Y and 25% Lu", "family": "dipole layers between amorphous silica and largely crystalline hafnia", "design": {"dopant": "Y", "codopant": "Lu", "share": 25}, "added_cations_1e14_per_cm2": {"Lu": 1.81, "Y": 5.44}, "method": "Learned potentials made this structure. NEP89 quenched the two films, and PET-MAD relaxed them, and then, with every mass set to 25 u, melted the middle of the stack at 5000 K, held it at 3200 K for 4.5 ps, cooled it to 1400 K in 9 ps and then to 100 K, and relaxed it. r²SCAN at 500 eV (PAW, Γ point, dipole correction) then relaxed it for up to 12 steps, towards 0.12 eV/Å. Atoms tagged 0 stayed where the potentials put them, and those tagged 2 moved as one body. The undoped stacks' and crystalline oxides' values were calculated beforehand in the DFT code, with the same PAW files. A threshold shift is the vacuum step of a blank, which is the same stack with a layer of HfO₂, less this stack's.", "check_against_measurements": "This method missed its check: for six elements, differences between mean shifts were 0.32 V off, where 0.25 was allowed and predicting no change gives 0.44. That supports a large change's direction, and not its size. The other quantities are unchecked. No measured shift was compared for Lu. Measured with Y alone, in other stacks: −0.14 V for 0.1 nm of its oxide, and −0.22 V for 0.7 nm (Zheng et al., IEEE Transactions on Electron Devices, 2022).", "limits": "There is no silicon channel, gate metal or fixed charge, and the layer was put at the interface by hand. The potentials have no explicit long-range electrostatics. PET-MAD's energies favour large dipoles more than r²SCAN's do, so it probably exaggerates differences between layers. The slab's free faces can set its gap. The melt's height is fixed by an assumed volume for each oxide, which the added thickness mostly repeats.", "note": "This is one small glass. Its step scatters from glass to glass by 0.6 to 1.2 V, depending on the layer, so only the mean of many is a prediction. A state's shares are as the DFT code divides it among the atoms, and another division would give other shares.", "zero_of_the_shifts": "The blank only adds HfO₂ to HfO₂, which should shift nothing, yet its vacuum step lies 0.26 ± 0.05 V from that of the stack with no layer, for an unknown cause. So the zero of these shifts is unsure by about that much, and those from the blank were mostly more negative than the measured ones.", "threshold_shift_of_all_cells_V": {"mean": -0.288, "standard_error": 0.077, "cells": 128, "mean_from_the_stack_with_no_layer": -0.024}, "r2SCAN": {"vacuum_step_hafnia_less_silica_eV": -1.391, "slab_gap_eV": 4.063, "highest_filled_state_shares": {"Si": 0.01, "O": 0.93, "Hf": 0.01, "Y": 0.05, "Lu": 0.0}, "lowest_empty_state_shares": {"Si": 0.0, "O": 0.4, "Hf": 0.6, "Y": 0.0, "Lu": 0.0}, "threshold_shift_V": -0.404, "largest_force_left_eV_per_angstrom": 0.648, "dopants": {"Lu": {"effective_coordination_number": 5.02, "oxygen_bond_angstrom": 2.2, "share_of_its_oxygens_on_Si": 0.45, "share_of_its_oxygens_on_Hf": 0.55}, "Y": {"effective_coordination_number": 5.01, "oxygen_bond_angstrom": 2.248, "share_of_its_oxygens_on_Si": 0.44, "share_of_its_oxygens_on_Hf": 0.6}}, "Si_O_Si_bridges": 41, "oxygens_on_one_Si": 14, "O_O_bonds": 0}, "structure_from_the_learned_potentials": {"cell_angstrom": [10.5, 10.5, 29.0], "elements": "Si O O Si O O Si O O O O O O O O O O O Si Si O Si O O O O Si Si O O Si O O Si Si O Si O Si Si O O O O Si Si O O O O O O O Si Si O O O Si Si Si O O Si O O O Si O O O Si O O O O Hf O O O O Hf O O O O Hf O O O O O O Hf O Hf O O Hf O O O O Hf Hf Hf Hf Hf O Hf Hf Hf Hf O Hf Hf Hf O Hf O O O O Hf O Hf O O O O O O O O O O Hf O O Hf O Hf O O Y Y O O Lu O O O Y O O Y Y O O O O O Y Lu", "tags": "00100110100011011001000010011011101100100111100001101101110010010111010111121121111211222212122221221222112121112122112211122111221212221122211211111111111111111111", "positions_angstrom": [[9.808, 4.388, 6.026], [6.827, 3.411, 7.82], [0.179, 5.223, 15.242], [0.954, 9.727, 6.474], [6.502, 7.398, 5.478], [5.146, 6.658, 9.7], [2.905, 4.446, 9.126], [2.878, 5.903, 8.382], [7.91, 7.202, 9.829], [0.759, 0.532, 5.488], [5.803, 4.938, 6.03], [9.678, 7.114, 7.482], [2.999, 7.842, 16.531], [4.461, 0.772, 11.481], [9.866, 4.404, 7.641], [3.24, 8.345, 9.41], [1.079, 5.102, 12.703], [4.779, 7.23, 7.315], [6.358, 0.833, 6.462], [8.622, 0.017, 11.097], [8.28, 4.0, 5.632], [10.03, 7.358, 5.918], [0.396, 3.266, 5.534], [7.738, 0.859, 7.36], [6.591, 4.558, 10.092], [0.888, 8.255, 5.792], [6.811, 3.658, 6.224], [1.551, 5.664, 11.259], [8.951, 9.101, 11.764], [4.859, 0.7, 7.178], [0.016, 4.193, 9.14], [4.414, 8.419, 11.883], [6.546, 2.331, 12.325], [3.263, 0.778, 7.612], [5.855, 3.479, 9.088], [2.849, 4.789, 10.729], [3.914, 7.117, 8.658], [10.159, 9.804, 7.496], [5.935, 1.36, 11.247], [6.037, 6.415, 6.673], [4.265, 3.652, 8.639], [9.719, 8.312, 15.535], [5.979, 2.04, 9.777], [1.544, 3.64, 8.799], [6.579, 6.194, 10.324], [0.844, 1.93, 6.339], [7.196, 6.24, 7.832], [6.655, 10.052, 5.481], [10.175, 5.834, 5.352], [2.141, 1.797, 11.857], [0.401, 5.528, 10.093], [2.39, 1.992, 6.902], [2.259, 9.827, 11.213], [2.96, 0.746, 10.871], [7.415, 8.677, 5.875], [1.996, 7.213, 11.472], [9.524, 3.339, 10.033], [3.069, 0.973, 9.251], [9.21, 0.554, 8.008], [8.287, 7.394, 8.25], [2.07, 1.719, 13.489], [6.299, 2.237, 5.617], [8.869, 8.301, 5.231], [3.051, 8.398, 11.072], [10.222, 1.77, 7.538], [9.305, 3.913, 13.434], [6.926, 0.016, 11.077], [4.051, 6.548, 16.53], [7.6, 8.695, 7.517], [9.068, 0.323, 9.582], [2.43, 9.941, 7.142], [0.256, 4.344, 13.906], [0.332, 0.635, 17.909], [8.041, 0.409, 18.243], [6.193, 2.816, 19.534], [6.229, 9.046, 23.758], [4.629, 6.985, 19.714], [9.634, 0.894, 15.474], [2.73, 9.048, 23.76], [9.706, 5.477, 20.092], [8.259, 2.987, 17.86], [6.27, 9.666, 18.512], [6.332, 10.167, 16.431], [4.475, 6.643, 21.756], [3.435, 1.82, 14.321], [7.945, 8.371, 17.998], [4.474, 2.645, 23.332], [9.727, 6.607, 23.717], [0.977, 9.367, 21.947], [2.727, 3.794, 23.769], [6.241, 5.566, 20.058], [6.225, 1.352, 23.703], [4.146, 3.052, 17.833], [2.728, 10.482, 22.226], [0.969, 1.397, 21.747], [6.229, 10.483, 22.23], [4.473, 1.392, 21.746], [1.236, 0.448, 14.11], [9.728, 10.487, 22.233], [9.729, 9.05, 23.764], [9.761, 0.232, 20.142], [4.478, 9.365, 21.941], [7.978, 1.396, 21.75], [4.479, 7.899, 23.336], [0.958, 1.637, 19.599], [7.968, 1.806, 19.689], [0.975, 2.645, 23.337], [2.659, 4.389, 18.183], [6.222, 3.794, 23.76], [9.671, 9.509, 18.501], [7.945, 6.835, 19.623], [9.737, 4.328, 18.397], [7.98, 7.899, 23.337], [4.49, 5.798, 18.033], [6.225, 5.234, 22.236], [2.726, 5.234, 22.242], [1.03, 7.003, 19.688], [9.705, 8.01, 19.878], [0.978, 7.901, 23.342], [9.725, 1.354, 23.707], [4.559, 0.421, 18.217], [0.931, 8.497, 18.066], [2.582, 0.254, 19.89], [9.727, 5.237, 22.243], [7.98, 6.645, 21.755], [0.934, 1.424, 16.07], [6.278, 0.366, 20.148], [2.78, 8.028, 19.763], [7.978, 4.119, 21.95], [7.981, 9.368, 21.944], [0.827, 5.742, 18.066], [2.728, 6.606, 23.713], [9.153, 1.117, 12.151], [2.723, 1.352, 23.698], [0.976, 4.12, 21.955], [6.23, 6.603, 23.707], [2.911, 9.403, 18.124], [9.799, 2.855, 19.842], [4.473, 4.116, 21.944], [7.975, 2.648, 23.337], [9.725, 3.796, 23.769], [4.369, 1.822, 19.622], [0.992, 3.12, 17.615], [0.973, 6.648, 21.759], [7.365, 8.083, 15.795], [9.676, 9.832, 13.787], [8.116, 5.575, 17.995], [2.584, 2.858, 19.762], [8.429, 3.146, 11.794], [6.724, 6.448, 11.888], [2.679, 5.495, 19.982], [2.933, 5.356, 16.269], [4.5, 1.407, 16.104], [1.136, 2.928, 14.263], [4.698, 8.424, 18.198], [7.752, 1.432, 16.266], [0.91, 6.989, 16.141], [6.35, 8.108, 19.968], [5.483, 6.793, 15.847], [7.482, 9.206, 14.049], [6.161, 2.81, 16.159], [2.517, 0.328, 16.643], [6.551, 8.532, 12.215], [6.258, 4.171, 17.83]]}, "structure_after_r2SCAN": {"cell_angstrom": [10.5, 10.5, 29.0], "elements": "Si O O Si O O Si O O O O O O O O O O O Si Si O Si O O O O Si Si O O Si O O Si Si O Si O Si Si O O O O Si Si O O O O O O O Si Si O O O Si Si Si O O Si O O O Si O O O Si O O O O Hf O O O O Hf O O O O Hf O O O O O O Hf O Hf O O Hf O O O O Hf Hf Hf Hf Hf O Hf Hf Hf Hf O Hf Hf Hf O Hf O O O O Hf O Hf O O O O O O O O O O Hf O O Hf O Hf O O Y Y O O Lu O O O Y O O Y Y O O O O O Y Lu", "tags": "00100110100011011001000010011011101100100111100001101101110010010111010111121121111211222212122221221222112121112122112211122111221212221122211211111111111111111111", "positions_angstrom": [[9.808, 4.388, 6.026], [6.827, 3.411, 7.82], [0.124, 5.234, 15.198], [0.954, 9.727, 6.474], [6.502, 7.398, 5.478], [5.133, 6.642, 9.715], [2.896, 4.463, 9.155], [2.878, 5.903, 8.382], [7.914, 7.21, 9.828], [0.759, 0.532, 5.488], [5.803, 4.938, 6.03], [9.678, 7.114, 7.482], [3.616, 8.102, 15.614], [4.386, 0.816, 11.508], [9.866, 4.404, 7.641], [3.25, 8.35, 9.409], [0.691, 5.365, 12.581], [4.779, 7.23, 7.315], [6.358, 0.833, 6.462], [8.53, 0.119, 11.066], [8.28, 4.0, 5.632], [10.03, 7.358, 5.918], [0.396, 3.266, 5.534], [7.738, 0.859, 7.36], [6.579, 4.572, 10.11], [0.888, 8.255, 5.792], [6.811, 3.658, 6.224], [1.432, 5.815, 11.174], [9.044, 9.205, 11.558], [4.859, 0.7, 7.178], [0.012, 4.26, 9.126], [4.372, 8.463, 11.919], [6.442, 2.313, 12.425], [3.263, 0.778, 7.612], [5.856, 3.485, 9.085], [2.737, 4.882, 10.755], [3.914, 7.117, 8.658], [10.159, 9.804, 7.496], [5.876, 1.358, 11.294], [6.037, 6.415, 6.673], [4.265, 3.652, 8.639], [10.379, 8.001, 14.504], [6.006, 2.076, 9.845], [1.531, 3.663, 8.823], [6.584, 6.233, 10.324], [0.844, 1.93, 6.339], [7.196, 6.24, 7.832], [6.655, 10.052, 5.481], [10.175, 5.834, 5.352], [2.105, 2.046, 11.372], [0.375, 5.688, 9.941], [2.39, 1.992, 6.902], [2.228, 9.892, 11.138], [2.946, 0.787, 10.763], [7.415, 8.677, 5.875], [1.948, 7.323, 11.49], [9.541, 3.485, 10.116], [3.164, 0.967, 9.197], [9.21, 0.554, 8.008], [8.287, 7.394, 8.25], [2.068, 2.112, 12.986], [6.299, 2.237, 5.617], [8.869, 8.301, 5.231], [3.045, 8.466, 11.057], [10.222, 1.77, 7.538], [9.046, 3.948, 13.541], [6.845, 0.0, 11.16], [4.603, 6.788, 15.676], [7.6, 8.695, 7.517], [8.979, 0.485, 9.577], [2.43, 9.941, 7.142], [0.05, 4.468, 13.784], [1.271, 0.798, 17.357], [8.522, 0.882, 17.371], [6.746, 3.274, 18.722], [6.711, 9.562, 22.898], [5.144, 7.528, 18.86], [10.15, 0.654, 15.359], [3.213, 9.565, 22.9], [10.188, 5.978, 19.171], [8.769, 3.433, 16.966], [6.744, 10.212, 17.437], [6.73, 11.087, 15.543], [4.958, 7.16, 20.895], [3.373, 2.526, 13.809], [8.45, 8.794, 16.983], [4.956, 3.162, 22.472], [10.209, 7.124, 22.856], [1.46, 9.884, 21.086], [3.209, 4.31, 22.909], [6.728, 6.09, 19.204], [6.707, 1.869, 22.842], [4.696, 3.511, 17.08], [3.21, 10.999, 21.366], [1.452, 1.914, 20.887], [6.712, 11.0, 21.37], [4.955, 1.909, 20.886], [1.437, 0.709, 13.547], [10.211, 11.004, 21.372], [10.211, 9.567, 22.904], [10.178, 0.746, 19.27], [4.96, 9.882, 21.08], [8.46, 1.913, 20.89], [4.961, 8.416, 22.476], [1.516, 2.145, 18.832], [8.516, 2.243, 18.814], [1.457, 3.162, 22.476], [3.193, 4.776, 17.517], [6.704, 4.31, 22.899], [10.155, 10.024, 17.556], [8.441, 7.366, 18.775], [10.243, 4.764, 17.42], [8.462, 8.416, 22.477], [4.895, 6.223, 17.266], [6.708, 5.75, 21.375], [3.208, 5.751, 21.382], [1.48, 7.462, 18.805], [10.177, 8.533, 18.96], [1.46, 8.418, 22.481], [10.208, 1.871, 22.847], [4.965, 0.893, 17.338], [1.378, 8.766, 17.06], [3.19, 0.758, 19.18], [10.21, 5.754, 21.383], [8.463, 7.162, 20.894], [1.437, 1.583, 15.494], [6.715, 0.812, 19.222], [3.232, 8.488, 18.888], [8.46, 4.636, 21.089], [8.464, 9.885, 21.084], [1.464, 6.063, 17.285], [3.21, 7.123, 22.853], [8.982, 1.26, 12.129], [3.206, 1.868, 22.837], [1.459, 4.637, 21.094], [6.713, 7.12, 22.847], [3.372, 9.866, 17.297], [10.32, 3.341, 18.936], [4.955, 4.633, 21.084], [8.458, 3.164, 22.476], [10.207, 4.313, 22.909], [4.941, 2.228, 18.803], [1.556, 3.379, 16.902], [1.456, 7.165, 20.899], [8.373, 7.423, 15.216], [10.033, 9.802, 13.443], [8.557, 6.065, 17.108], [3.147, 3.34, 19.032], [8.241, 3.305, 11.732], [6.767, 6.438, 11.894], [3.159, 5.969, 19.214], [3.471, 5.598, 15.411], [4.966, 2.061, 15.253], [0.961, 3.106, 13.817], [5.176, 8.918, 17.315], [8.271, 2.019, 15.246], [1.636, 7.138, 15.342], [6.88, 8.631, 19.017], [6.108, 6.816, 15.101], [7.893, 9.084, 13.955], [6.667, 3.416, 15.299], [3.098, 0.568, 15.681], [6.533, 8.501, 12.404], [6.712, 4.607, 17.032]]}, "run_times": ["melt and quench of 2 cells with the learned potential PET-MAD, 64 runs (164 atoms): 2,551 to 5,134 s each on 4 vCPUs (AMD EPYC, Intel Xeon).", "r²SCAN relaxation, 128 runs (164 atoms): 140 to 786 s each on 16 vCPUs (AMD EPYC, Intel Xeon).", "HSE06 single point, 4 runs (164 atoms): 558 to 772 s each on 16 vCPUs (AMD EPYC)."]}